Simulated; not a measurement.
{"formula": "ZrRhCu2", "space_group": "I4/mmm", "property": "relaxed structure and formation energy", "method": {"name": "r²SCAN", "program": "dft", "known_error": "On alloys and other crystals with few anions or none in our tests, it missed measured formation enthalpies by 0.05 eV per atom and volumes by 1.5% on average. Its competing phases and elements may have used one too. Put on one zero, their energies agreed within 0.13 meV per atom in nine of ten, but about one magnetic run in fifty ended in another state."}, "notes": ["A learned potential took the relaxation's first steps, and DFT finished it. No distortion of lower symmetry was looked for, except any that an order of spins or orbitals brings, so the crystal may be unstable against one.", "The hull is built from a list of measured and predicted phases of these elements, in the same method. Most of those were relaxed by a learned potential and then loosely by DFT, which in a few left the potential's cell as it was.", "In our tests the cohesive energies of 22 transition metals missed by 0.4 eV per atom on average, and a compound carries its elements' errors in proportion.", "The states at the Fermi level are averaged over about 0.1 eV.", "The formation energy is relative to ω-Zr (lower in r²SCAN than its usual form), fcc Rh and fcc Cu.", "Our list of phases has no other structure of this formula, so none was compared."], "structure": {"cell": {"a": 3.745, "c": 8.239}, "sites": [["Zr", "2a", 0, 0, 0], ["Rh", "2b", 0, 0, 0.5], ["Cu", "4d", 0, 0.5, 0.25]], "relaxed_in": "r²SCAN", "before_relaxation": {"source": "a calculated one from the Alexandria database", "space_group": "I4/mmm", "cell": {"a": 3.793, "c": 8.304}, "sites": [["Zr", "2a", 0, 0, 0], ["Rh", "2b", 0, 0, 0.5], ["Cu", "4d", 0, 0.5, 0.25]]}}, "values": {"formation_energy_eV_per_atom": -0.445, "energy_above_hull_meV_per_atom": 2, "cohesive_energy_eV_per_atom": 5.17, "band_gap_eV": 0.0, "states_at_fermi_level_per_eV_per_atom": 0.33, "unenhanced_sommerfeld_coefficient_mJ_per_K2_per_mol_of_atoms": 0.78, "density_g_per_cm3": 9.23, "volume_Å3_per_atom": 14.44, "magnetic_order": "none", "dimensions_of_bonding": 3, "is_polar": false, "nearest_neighbours_Å": {"Cu–Cu": 2.65, "Zr–Rh": 2.65}, "neighbours": {"Zr": "4 Rh at 2.65 Å and 8 Cu at 2.78 Å [cuboctahedron]", "Rh": "4 Zr at 2.65 Å and 8 Cu at 2.78 Å [cuboctahedron]", "Cu": "4 Cu at 2.65 Å, 4 Zr at 2.78 Å and 4 Rh at 2.78 Å [cuboctahedron]"}, "shortest_distances_of_other_pairs_Å": {"Zr–Zr": 3.74, "Rh–Rh": 3.74}, "lowest_mixture_of_other_formulas": [{"formula": "ZrRhCu4", "space_group": "F-43m", "share_of_atoms": 0.75, "formation_energy_eV_per_atom": -0.304, "structure_is_from": "Alexandria"}, {"formula": "ZrRh", "space_group": "Pnma", "share_of_atoms": 0.25, "formation_energy_eV_per_atom": -0.871, "structure_is_from": "the Materials Project"}], "energy_above_that_mixture_meV_per_atom": 2}, "notes_on_the_results": {"notes": ["The relaxed crystal is itself among the listed phases, one from Alexandria.", "No lower state came from starting with parallel spins."]}, "run_times": {"relaxation_and_ground_state": ["The learned potential PET-MAD, first guess at the structure, which DFT may not use (4 atoms): 10 s on 4 vCPUs (Intel Xeon).", "r²SCAN single point, 4 runs (4 atoms): from 6 s (600 k-points, light settings) to 8 s (600 k-points, spin-polarised, light settings) on 4 vCPUs (AMD EPYC), summing to 30 s.", "r²SCAN relaxation (4 atoms, 600 k-points, 6 steps): 8 s on 4 vCPUs (AMD EPYC).", "r²SCAN relaxation (4 atoms, 3,888 k-points, 5 steps): 11 s on 16 vCPUs (AMD EPYC).", "r²SCAN single point with band energies (4 atoms, 864 k-points, bands at 336 k-points): 12 s on 4 vCPUs (AMD EPYC).", "Together these used 6.9 vCPU-minutes."]}}